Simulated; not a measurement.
{"formula": "Ag2Au6Sb", "space_group": "Cmmm", "property": "plasma frequency and Fermi velocity", "method": {"name": "r²SCAN", "program": "The DFT code and BoltzTraP2 26.3.1", "known_error": "In our tests on 28 metals, its plasma frequencies missed the measured ones by 13% in the median and were mostly too high, most of all in the magnets Fe and FeSn, at 1.7 and 2.6 times the measured."}, "notes": ["BoltzTraP2 interpolated the bands from 2482 irreducible k-points. The sums over the Fermi surface are at 300 K, without spin–orbit coupling. The plasma frequency is Drude's, unscreened. All electrons are taken to have one mean free path λ, which isn't calculated. Correlations that make electrons heavier are left out."], "values": {"plasma_frequency_eV": 6.05, "rms_fermi_velocity_1e5_m_per_s": 9.49, "resistivity_times_mean_free_path_1e-16_ohm_m2": 13.5, "lowest_plasma_frequency_eV": 5.12, "highest_plasma_frequency_eV": 7.3, "resistivity_times_mean_free_path_along_best_axis_1e-16_ohm_m2": 8.93, "resistivity_times_mean_free_path_along_worst_axis_1e-16_ohm_m2": 19.0}, "structure": {"cell": {"a": 8.119, "b": 14.407, "c": 2.897}, "sites": [["Ag", "4i", 0, 0.1851, 0], ["Au", "4g", 0.1661, 0, 0], ["Au", "8q", 0.1844, 0.3363, 0.5], ["Sb", "2c", 0.5, 0, 0.5]], "relaxed_in": "r²SCAN", "starting_structure": "a calculated one from the Alexandria database"}, "ground_state": {"method": "r²SCAN", "program": "dft", "energy_above_hull_meV_per_atom": 107, "magnetic_order": "none"}, "notes_on_the_results": {"notes": ["The plasma frequency is 7.30 eV along c, 5.50 along a and 5.12 along b, with a root mean square of 6.05. On their own k-mesh, these sums have 0.29 states per eV and atom at the Fermi level.", "The resistivity times λ is 8.93 × 10⁻¹⁶ Ω m² along c, 17.5 along a and 19.0 along b, with a harmonic mean of 13.5.", "The remaining notes are on the crystal's structure and ground state.", "The crystal's relaxation began in space group C2/m with 9 atoms in the primitive cell, and ended within 0.03 Å of the higher symmetry of space group Cmmm."]}, "run_times": {"this_property": ["r²SCAN single point with band energies, 9 runs (9 atoms, 270 k-points): from 12 s (bands at 320 k-points) to 53 s (bands at 891 k-points) on 16 vCPUs, summing to 5.3 min.", "BoltzTraP2, band interpolation and Boltzmann transport, 4 runs (9 atoms, 7 bands): from 11 s (335 irreducible k-points) to 49 s (2,482 irreducible k-points) on 4 vCPUs, summing to 91 s.", "Together these used 91 vCPU-minutes."]}}